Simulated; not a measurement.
{"step": "CF3C(O)CC(CF3)O* → CC(CF3)O* + CF3CO*", "face": "Ir(100)", "about": "Part of a network of reactions for the thermal atomic layer deposition of Ir on itself. The slab was cut from the crystal at rev-vdW-DF2's lattice (a = 3.859 Å), and is 7.7 Å thick, with its lowest 60% of atoms held. In rev-vdW-DF2 its surface energy is 22% above that of the lowest face that was tried, (111). In rev-vdW-DF2's tests of this slab with Cl, CO and an adatom, a finer k-mesh than the energies' moved an energy of adsorption by up to 0.009 eV (0.5%), a wider cell (where the site was the same) by 0.02 eV (0.9%), and more held layers by 0.06 eV (3.3%), where the percentages are of those energies' mean size. This face is as it was cut. A real clean Ir(100) takes on a denser, nearly hexagonal top layer, which many adsorbates undo, and which wasn't calculated.", "method": "Plane-wave PAW DFT in our DFT code. rev-vdW-DF2 made the structures and vibrations, from starts that learned potentials proposed, and r²SCAN+rVV10, optB88-vdW and RPBE are single points on those structures. optB88-vdW is close kin to rev-vdW-DF2, so their agreement shows little, and RPBE has no dispersion, so it binds large fragments too weakly. A star marks what is adsorbed. Each fragment is alone in its cell on a clean face, where a film that grows is crowded and rough. Energies are electronic, with no zero-point energy unless they say so. The slab is Ir125, with its lowest 75 atoms held, in a cell of 1.86 nm² by 25 Å, with a dipole correction. Its k-mesh is 2×2 shifted for structures and 3×3 shifted for energies, which are extrapolated from a Gaussian smearing of 0.2 eV. Each energy had a search for lower electronic states. rev-vdW-DF2's also tested for a magnet, and the other methods have spin only where it found one. Wavenumbers are with the slab held still, so by the reduced mass the stretch of a bond to one of its atoms is too low, by up to about half where that atom is much the lighter. Reactants and products are each at their lowest found, and apart, from runs that aren't among those timed here. Atoms count as bonded within 1.22 times the sum of their covalent radii plus 0.1 Å, and hollows of different stacking aren't told apart.", "search": "The learned potential PET-MAD began 18 scans and 40 guesses with the bonds half made, and refined the lowest, which it also tried at 24 other places. Another learned potential climbed from 32 copies of the lowest tops. DFT tried 2 of the lowest paths, and a lower one may exist. Moves between sites and conformers are taken to be faster than the step. One calculator jumped between all these structures, which is the likely cause of any warning on its trajectory's energy.", "known_errors": ["Against 15 barriers of small molecules on Ru, Rh, Ir and NiAl, derived from measurements (three are those of functionals that match molecular beams, one of them RPBE), the mean absolute error was 0.41 eV (46% of the mean size) in rev-vdW-DF2, 0.50 (55%) in r²SCAN+rVV10, 0.35 (39%) in optB88-vdW and 0.16 (18%) in RPBE. On average rev-vdW-DF2 put the 7 from the gas 0.56 eV (77%) too low, the 5 splittings on the surface 0.29 eV (31%) too low and the 3 recombinations 0.28 eV (22%) too high. In rev-vdW-DF2, 29 differences between them of over 0.2 eV (0.87 on average) were 58% off, and 86% had the right sign. So rev-vdW-DF2 missed our pass mark (0.2 eV and 25%, with differences under 50% off and 85% right in sign). RPBE met it. Trends between faces are barely tested. No measured case had a halogen, a precursor or a large ligand, or was on Mo or a silicide.", "A random 162 steps were searched again on PET-MAD alone, about three times as hard and from another seed. In rev-vdW-DF2 its top was over 0.1 eV lower (about 14% of a typical barrier) in 24, and that much higher in 11. Only 10 of the lower ones were converged saddles that lead to the products, and those were at most 0.5 eV lower.", "As a test of the program alone, VASP made r²SCAN+rVV10 single points on the same structures for 1099 steps of smaller fragments without spin. Its barriers differed from our DFT code's by a mean 0.004 eV (0.6% of their mean size), and by at most 0.03."], "outcome": "The top is a saddle that was converged on DFT's forces, with a negative curvature along its mode. DFT relaxations from its two sides gave the structures before and after it. Those could stop at 0.05 eV/Å, so either may be a shelf and no true minimum.", "top_above_the_reactants_eV": {"rev-vdW-DF2": 0.98, "r²SCAN+rVV10": 1.1, "optB88-vdW": 0.95, "RPBE": 0.9, "range": "0.20 eV, 20% of their mean size (0.15 eV without RPBE)"}, "reaction_energy_eV": {"rev-vdW-DF2": -0.22, "r²SCAN+rVV10": -0.14, "optB88-vdW": -0.19, "RPBE": -0.41, "range": "0.27 eV, 112% of their mean size (0.08 eV without RPBE)", "signs": "agree"}, "rates": {"about": "By transition-state theory, at kT/h over the highest in free energy of the top and the two sides, with no tunnelling, diffusion or count of equivalent paths. Where two fragments meet, a constant is per site, and is to be multiplied by both coverages. The adsorbate's atoms vibrate harmonically on a rigid slab, with imaginary modes and those under 50 cm⁻¹ raised to that, which understates the entropy of what is loosely bound.", "°C": [200, 300, 400], "forward": {"rev-vdW-DF2_zero_point_change_to_the_top_eV": -0.07, "rev-vdW-DF2_prefactor_over_the_top_at_300_°C_per_s": "5.6e+12", "log10_rate_constant_per_s": {"rev-vdW-DF2": [3.0, 4.7, 6.0], "r²SCAN+rVV10": [1.7, 3.7, 5.1], "optB88-vdW": [3.3, 5.0, 6.2], "RPBE": [3.8, 5.4, 6.5], "range": [2.1, 1.7, 1.4], "range_without_RPBE": [1.6, 1.3, 1.1]}}, "backward": {"rev-vdW-DF2_zero_point_change_to_the_top_eV": -0.01, "rev-vdW-DF2_prefactor_over_the_top_at_300_°C_per_s": "3.4e+12", "log10_rate_constant_per_s": {"rev-vdW-DF2": [-0.1, 2.1, 3.7], "r²SCAN+rVV10": [-0.6, 1.7, 3.3], "optB88-vdW": [0.4, 2.5, 4.0], "RPBE": [-1.4, 1.0, 2.8], "range": [1.8, 1.5, 1.2], "range_without_RPBE": [1.0, 0.8, 0.7]}}}, "in_rev-vdW-DF2": {"apart": {"CF3C(O)CC(CF3)O*": "O to 2 Ir (×2); C to 1 Ir (×2); C to 2 Ir", "CC(CF3)O*": "C to 3 Ir; C to 1 Ir; O to 1 Ir", "CF3CO*": "O to 2 Ir; C to 2 Ir"}, "along_the_path": {"before": {"eV_against_the_top_on_the_structures_mesh": -0.7, "parting_C2–C3_Å": 1.52, "bonded": "O to 1 Ir; C to 1 Ir (×2); C to 2 Ir; O to 2 Ir"}, "top": {"eV_against_the_top_on_the_structures_mesh": 0.0, "parting_C2–C3_Å": 2.11, "bonded": "O to 1 Ir; C to 1 Ir (×2); C to 2 Ir; O to 2 Ir"}, "after": {"eV_against_the_top_on_the_structures_mesh": -0.6, "parting_C2–C3_Å": 3.19, "bonded": "O to 1 Ir; C to 1 Ir (×2); C to 2 Ir; O to 2 Ir"}}, "at_the_top": {"bonds_to_the_slab_Å": {"O1–Ir(s)": [2.06], "C2–Ir(s)": [2.08], "C3–Ir(s)": [1.94, 2.06], "C4–Ir(s)": [2.24], "O5–Ir(s)": [2.1, 2.23]}, "own_bonds_Å": {"O1–C2": 1.29, "C3–C4": 1.42, "C4–O5": 1.4, "C4–C6": 1.53, "C6–F7": 1.35, "C6–F8": 1.35, "C6–F9": 1.34, "C2–C10": 1.54, "C10–F11": 1.35, "C10–F12": 1.35, "C10–F13": 1.35}, "bader_charge_e": -1.26, "bader_charges_e": {"O1": -0.98, "C2": 0.65, "C3": -0.3, "C4": 0.43, "O5": -0.92, "C6": 1.8, "F7": -0.63, "F8": -0.61, "F9": -0.62, "C10": 1.79, "F11": -0.61, "F12": -0.64, "F13": -0.62}, "work_function_eV": {"clean": 5.81, "with_it": 6.08}, "d_band_centre_of_the_bonded_atoms_when_clean_eV": -2.03, "largest_move_of_a_slab_atom_Å": 0.15, "wavenumbers_cm-1": "428i 42 55 57 61 72 83 160 168 172 207 230 257 303 362 382 398 438 448 482 505 522 556 559 627 632 671 703 773 872 956 1073 1087 1114 1123 1152 1163 1261 1300", "structure_Å": "O1 0.00 0.00 2.00; C2 -1.21 -0.44 1.86; C3 -0.87 -2.48 1.42; C4 -0.14 -3.60 1.92; O5 -0.58 -4.89 1.63; C6 0.67 -3.58 3.21; F7 1.65 -4.51 3.20; F8 -0.13 -3.85 4.26; F9 1.24 -2.38 3.41; C10 -2.02 -0.50 3.17; F11 -1.30 -1.03 4.17; F12 -3.15 -1.22 3.03; F13 -2.37 0.76 3.52; Ir(s) 0.71 0.22 0.08; Ir(s) -2.08 0.16 0.07; Ir(s) -2.22 -2.55 0.03; Ir(s) 0.73 -2.58 0.13; Ir(s) -2.13 -5.28 0.07; Ir(s) 0.74 -5.31 0.05"}}, "notes": ["Whatever has over nine atoms other than H is in a wider cell than the rest. Each energy is taken against its own cell's clean slab."], "run_times": ["a search for a fragment's poses with the learned potential PET-MAD (138 atoms): 3,360 s on 16 vCPUs (Intel Xeon).", "a search for a step's saddles with the learned potential PET-MAD (138 atoms): 1,983 s on 16 vCPUs (AMD EPYC).", "rev-vdW-DF2 search for a saddle and its ends in our DFT code, with the learned potential PET-MAD choosing the steps (138 atoms): 1,736 s on 16 vCPUs (Intel Xeon).", "rev-vdW-DF2 relaxation of a slab in our DFT code (125 atoms): 186 s on 16 vCPUs (Intel Xeon).", "a run of our DFT code that needed more memory, 2 runs (125 to 138 atoms): 450 to 570 s each on 16 vCPUs (Intel Xeon).", "rev-vdW-DF2 single point on a slab in our DFT code, with a search for lower electronic states, 2 runs (125 to 138 atoms): 863 to 1,006 s each on 32 vCPUs (AMD EPYC, Intel Xeon).", "r²SCAN+rVV10 single point on a slab in our DFT code, with a search for lower electronic states, 2 runs (125 to 138 atoms): 405 to 919 s each on 16 vCPUs (AMD EPYC, Intel Xeon).", "optB88-vdW single point on a slab in our DFT code, with a search for lower electronic states, 2 runs (125 to 138 atoms): 155 to 288 s each on 16 vCPUs (AMD EPYC, Intel Xeon).", "RPBE single point on a slab in our DFT code, with a search for lower electronic states, 2 runs (125 to 138 atoms): 176 to 231 s each on 16 vCPUs (AMD EPYC, Intel Xeon).", "rev-vdW-DF2 single point on a slab in our DFT code, with a search for lower electronic states (125 atoms): 291 s on 16 vCPUs (Intel Xeon).", "searches for saddles and their ends with a learned potential, and not DFT (138 atoms): 28 s on one shared H100.", "rev-vdW-DF2 force constants of an adsorbate by finite differences in our DFT code, 3 runs (138 atoms): 906 to 3,915 s each on 16 vCPUs (AMD EPYC, Intel Xeon)."]}